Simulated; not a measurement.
{"formula": "YbNiIn4", "space_group": "Cmcm", "property": "Bader charges", "method": {"name": "r²SCAN, with Bader's analysis of the density", "program": "our DFT code", "known_error": "In our tests on over 100 crystals, our DFT code's and VASP's mean charges of an element differed by 0.01 e in the median, and by about 0.3 e at most, in perchlorates, where our DFT code's match a calculation with all the electrons."}, "notes": ["Sites are numbered by element in the order of the structure's list, and are given only where an element's atoms differ by 0.05 e or more.", "A Bader charge is not an oxidation state: in a salt it's usually smaller, and in an alloy it also counts how the atoms share the space.", "Our own script averages the atoms' charges, and gives any maximum of the density on a bond between two like atoms of a non-metal or metalloid to those atoms.", "Electrons between the atoms, as in an electride, count as an atom's unless the density has a maximum there.", "The values leave out spin–orbit coupling.", "The remaining notes are on the crystal's structure and ground state.", "r²SCAN binds trivalent Yb too weakly, by about 0.6 eV for each Yb atom beyond its usual error, and divalent YbCl₂ by 0.4, in our tests against measurement. It also puts Yb's filled 4f levels too high, which narrows the gap of a compound of divalent Yb or closes it."], "caution": "The crystal's structure or ground state is in some doubt; see the notes after the results.", "values": {"mean_charges_e": {"Yb": 1.35, "Ni": -0.69, "In": -0.17}, "charges_of_unlike_sites_e": {"In1": -0.33, "In2": -0.15, "In3": -0.09}, "mean_basin_volumes_Å3": {"Yb": 18.1, "Ni": 16.6, "In": 24.2}}, "structure": {"cell": {"a": 4.386, "b": 16.55, "c": 7.24}, "sites": [["Yb", "4c", 0, 0.3759, 0.25], ["Ni", "4c", 0, 0.7263, 0.25], ["In", "4a", 0, 0, 0], ["In", "4c", 0, 0.5719, 0.25], ["In", "8f", 0, 0.1873, 0.0471]], "relaxed_in": "r²SCAN", "starting_structure": "a measured one from the Crystallography Open Database"}, "ground_state": {"method": "r²SCAN", "program": "our DFT code", "energy_above_hull_meV_per_atom": 4, "magnetic_order": "none"}, "notes_on_the_results": {"notes": ["The remaining notes are on the crystal's structure and ground state.", "Spin–orbit coupling takes the ground state's density of states at the Fermi level from 0.46 to 0.82 per eV per atom. So large a change may come from a sharp peak, and is then unreliable."]}, "run_times": {"this_property": ["Our DFT code, r²SCAN single point with Bader charges (12 atoms, 360 k-points): 28 s on 16 vCPUs (AMD EPYC)."]}}